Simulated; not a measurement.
{"formula": "CsVF3", "space_group": "Pm-3m", "property": "magnetocrystalline anisotropy and orbital moments", "method": {"name": "r²SCAN with spin–orbit coupling, by second variation with a local stand-in for r²SCAN's exchange–correlation kernel in the spins' response", "program": "dft", "known_error": "We haven't tested its orbital moments against measurements."}, "notes": ["In the calculated order, spins are opposed in all of the V–V pairs at 4.28 Å and in none at 6.06 Å. The real crystal's pattern can be another.", "Spin–orbit coupling is added to the collinear state by second variation. In r²SCAN the spin moments within atomic spheres are V ±2.31 μB. This calculation leaves out the U, so its moments and gap differ from the ground state's. Without spin–orbit coupling, and on a rough k-mesh, the gap is about 2.8 eV.", "The crystal and its order are cubic, so to second order in the coupling no direction is favoured. The fourth-order constant that is left isn't calculated.", "Orbital moments are means over a site's atoms, within atomic spheres, in second variation, and positive where parallel to the atom's spin.", "The finest k-mesh has 64 points, with 95 empty bands and a smearing of 0.05 eV.", "The remaining notes are on the crystal's structure and ground state.", "In our tests on five chlorides and bromides, the gap in r²SCAN with a U was up to 1.5 eV too narrow. We have tested no fluoride, whose gap may be several eV too narrow.", "r²SCAN+U can choose the wrong magnetic order, or give one to a crystal that really has none."], "caution": "The crystal's structure or ground state is in some doubt; see the notes after the results.", "values": {"anisotropy_constant_MJ_per_m3": null, "orbital_moments_μB": {"spins along a": {"V": -0.027}}}, "structure": {"cell": {"a": 4.282}, "sites": [["Cs", "1a", 0, 0, 0], ["V", "1b", 0.5, 0.5, 0.5], ["F", "3c", 0, 0.5, 0.5]], "relaxed_in": "r²SCAN+U (U = 1 eV on V)", "starting_structure": "a calculated one from the Alexandria database"}, "ground_state": {"method": "r²SCAN+U", "program": "dft", "energy_above_hull_meV_per_atom": 11, "magnetic_order": "antiferromagnetic"}, "notes_on_the_results": {"notes": ["The remaining notes are on the crystal's structure and ground state.", "The crystal lies 11 meV per atom above another structure of this formula, one built by analogy with a form of CsMnF₃, in space group P6_3/mmc.", "The lowest calculated mixture of competing phases rests on the fitted energy of V, with which that metal's compounds are usually off by 0.1 eV for each of its atoms, and seldom by over 0.3. Alloys and other metal-rich compounds of V are left out in r²SCAN+U, and one of them might lower the mixture."]}, "run_times": {"this_property": ["r²SCAN single point with force-theorem magnetic anisotropy (10 atoms, 4×4×4 k-mesh, spin-polarised): 34 s on 4 vCPUs (Intel Xeon)."]}}